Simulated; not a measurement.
{"formula": "C15H14O4", "space_group": "P-1", "property": "spin–orbit splittings at the band edges", "method": {"name": "r²SCAN with spin–orbit coupling", "program": "dft", "known_error": "In our tests on 11 semiconductors with no atom heavier than tellurium, r²SCAN's split-off energies were typically 5% under the measured ones (in Carrier and Wei, arXiv:cond-mat/0403409), while its gaps are usually too narrow, and its spin splittings have had only one test against measurement (Sakano et al., arXiv:1205.3005)."}, "notes": ["The bands, and so the gap, were made self-consistent with spin–orbit coupling, with no atom moved.", "The crystal has an inversion, which with time reversal keeps every level twofold, so no band's spins are split.", "Coordinates of k are in the reciprocal axes of the conventional cell.", "The remaining notes are on the crystal's structure and ground state.", "In a crystal of molecules, the gap in r²SCAN+rVV10 was typically 35 to 45% narrower than by G₀W₀ in our tests."], "structure": {"cell": {"a": 7.2, "b": 8.595, "c": 10.429, "alpha": 80.19, "beta": 76.31, "gamma": 85.64}, "sites": [["C", "2i", 0.024, 0.3378, 0.1606], ["C", "2i", 0.0527, 0.4635, 0.2229], ["C", "2i", 0.0799, 0.4097, 0.7705], ["C", "2i", 0.1393, 0.6607, 0.8898], ["C", "2i", 0.1269, 0.2277, 0.4536], ["C", "2i", 0.1663, 0.1162, 0.5575], ["C", "2i", 0.1771, 0.2147, 0.131], ["C", "2i", 0.2169, 0.4729, 0.2852], ["C", "2i", 0.2412, 0.4085, 0.8218], ["C", "2i", 0.272, 0.5351, 0.8803], ["C", "2i", 0.2553, 0.3471, 0.3918], ["C", "2i", 0.3336, 0.1207, 0.6031], ["C", "2i", 0.3698, 0.0059, 0.7201], ["C", "2i", 0.423, 0.3515, 0.4365], ["C", "2i", 0.4615, 0.2397, 0.54], ["H", "2i", -0.0065, 0.2253, 0.423], ["H", "2i", 0.0563, 0.3127, 0.7229], ["H", "2i", 0.063, 0.0274, 0.6079], ["H", "2i", 0.1583, 0.7563, 0.9403], ["H", "2i", 0.2242, 0.0019, 0.0871], ["H", "2i", 0.2504, 1.0103, 0.8068], ["H", "2i", 0.3438, 0.3096, 0.8152], ["H", "2i", 0.3346, 0.7601, 0.129], ["H", "2i", 0.3984, 0.5357, 0.9195], ["H", "2i", 0.5005, 0.0303, 0.7473], ["H", "2i", 0.4096, 0.7536, 0.4245], ["H", "2i", 0.4639, 0.8395, -0.008], ["H", "2i", 0.3823, 0.8847, 0.6994], ["H", "2i", 0.4784, 0.5557, 0.6111], ["O", "2i", 0.116, 0.0841, 0.1081], ["O", "2i", 0.3099, 0.5937, 0.2545], ["O", "2i", 0.3456, 0.2381, 0.1244], ["O", "2i", 0.3636, 0.8605, 0.0692]], "relaxed_in": "r²SCAN+rVV10", "starting_structure": "a measured one from the Crystallography Open Database"}, "values": {"r²SCAN_gap_without_the_coupling_eV": 3.29, "r²SCAN_gap_with_the_coupling_eV": 3.29, "valence_top_at": "zone-boundary point k = (0.5, 0.5, 0.5)", "conduction_bottom_at": "Γ", "valence_spin_splitting_meV": 0, "valence_spin_splitting_coefficient_α_eV_Å": 0, "conduction_spin_splitting_meV": 0, "conduction_spin_splitting_coefficient_α_eV_Å": 0}, "ground_state": {"method": "r²SCAN+rVV10", "program": "dft", "energy_above_hull_meV_per_atom": 164, "magnetic_order": "none"}, "notes_on_the_results": {"notes": ["Without the coupling, neither edge is a threefold level that lies clear of the other bands, so no split-off energy is given.", "The remaining notes are on the crystal's structure and ground state.", "Its volume ends 9% smaller than in the measured structure from which it began. The calculation leaves out thermal and zero-point expansion."]}, "run_times": {"this_property": ["r²SCAN single point, 2 runs (66 atoms): 9 s (18 k-points) and 41 s (72 k-points) on 16 vCPUs (Intel Xeon).", "r²SCAN single point with band energies, 2 runs (66 atoms, 18 k-points): 23 s (bands at 81 k-points) and 31 s (bands at 44 k-points) on 16 vCPUs (Intel Xeon).", "r²SCAN+SOC single point with band energies (66 atoms, 18 k-points, with a search for the band edges over many further k-points): 57 s on 16 vCPUs (Intel Xeon).", "Together these used 43 vCPU-minutes."]}}